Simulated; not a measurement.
{"formula": "RhPd14Ga", "space_group": "Amm2", "property": "electric field gradients and quadrupole couplings", "method": {"name": "r²SCAN", "program": "our DFT code", "known_error": "In our tests on 74 crystals, none a known magnet or with a U, 83 quadrupole couplings lay typically 10% from the measured ones, but small ones can be far off, and in four salts with nearly degenerate d orbitals Fe's Mössbauer splittings were mostly 1.6 to 3 times too large."}, "notes": ["The gradients are for atoms at rest. Vzz is the tensor's principal value of largest size. A coupling is the size of eQVzz/h, for the isotope's tabulated quadrupole moment Q (Stone, IAEA, INDC(NDS)-0833, 2021). A site's number counts its element's sites in the structure's order.", "The gradients are those of the magnetic state, whose order, uneven filling of the orbitals or slight distortion can give a site a gradient or an asymmetry that the structure's symmetry forbids. Where it makes a site's atoms differ, the largest is given. An NQR line leaves out the hyperfine field of that order, which would split it.", "The remaining notes are on the crystal's structure and ground state.", "r²SCAN can give a metal moments that are too large, or that the real one lacks, and can choose the wrong order."], "caution": "Some of these results are doubtful; see the notes after them.", "structure": {"cell": {"a": 9.025, "b": 5.505, "c": 9.557}, "sites": [["Rh", "2a", 0, 0, 0], ["Pd", "2b", 0.5, 0, 0.1667], ["Pd", "2b", 0.5, 0, 0.667], ["Pd", "4c", 0.2474, 0, 0.3356], ["Pd", "4c", 0.2497, 0, 0.8352], ["Pd", "4d", 0, 0.2489, 0.7533], ["Pd", "4e", 0.5, 0.2493, 0.4174], ["Pd", "8f", 0.2434, 0.2486, 0.5831], ["Ga", "2a", 0, 0, 0.5]], "relaxed_in": "r²SCAN", "starting_structure": "a calculated one from the Alexandria database"}, "values": {"sites": {"Rh": {"Vzz_1e21_V_per_m2": 3.58, "asymmetry": 0.73}, "Pd1": {"Vzz_1e21_V_per_m2": 0.8, "asymmetry": 0.26, "isotope": "105Pd", "quadrupole_coupling_size_MHz": 12.8, "highest_NQR_line_MHz": 3.77}, "Pd2": {"Vzz_1e21_V_per_m2": -1.64, "asymmetry": 0.18, "isotope": "105Pd", "quadrupole_coupling_size_MHz": 26.2, "highest_NQR_line_MHz": 7.8}, "Pd3": {"Vzz_1e21_V_per_m2": 0.54, "asymmetry": 0.38, "isotope": "105Pd", "quadrupole_coupling_size_MHz": 8.55, "highest_NQR_line_MHz": 2.5}, "Pd4": {"Vzz_1e21_V_per_m2": 1.13, "asymmetry": 0.2, "isotope": "105Pd", "quadrupole_coupling_size_MHz": 18.1, "highest_NQR_line_MHz": 5.38}, "Pd5": {"Vzz_1e21_V_per_m2": 2.14, "asymmetry": 0.7, "isotope": "105Pd", "quadrupole_coupling_size_MHz": 34.2, "highest_NQR_line_MHz": 9.51}, "Pd6": {"Vzz_1e21_V_per_m2": -0.97, "asymmetry": 0.29, "isotope": "105Pd", "quadrupole_coupling_size_MHz": 15.4, "highest_NQR_line_MHz": 4.56}, "Pd7": {"Vzz_1e21_V_per_m2": 1.78, "asymmetry": 0.72, "isotope": "105Pd", "quadrupole_coupling_size_MHz": 28.4, "highest_NQR_line_MHz": 7.86}, "Ga": {"Vzz_1e21_V_per_m2": 1.47, "asymmetry": 0.13, "Vzz_axis": "along c", "isotope": "69Ga", "quadrupole_coupling_size_MHz": 6.06, "highest_NQR_line_MHz": 3.04}}}, "ground_state": {"method": "r²SCAN", "program": "our DFT code", "energy_above_hull_meV_per_atom": 41, "magnetic_order": "ferromagnetic"}, "notes_on_the_results": {"notes": ["By Löwdin's projections, Ga's p orbital along the axis of Vzz holds 0.71 electrons, and the two across it 0.73 each on average. These counts move charge from anions to cations, so they compare only between sites with like neighbours, and to about 0.03 electron. In our tests an imbalance of under 0.2 electron followed the gradient poorly.", "The gradient at Pd1, Pd2, Pd3, Pd4, Pd5, Pd6 and Pd7 is what is left of large parts that cancel. In our repeats of gradients over 0.3 × 10²¹ V/m² that passed our other checks, our DFT code's and VASP's sizes differed by over a quarter at 3 of 36 sites of Pd and 12 of 55 of Pt.", "At Rh, Pd1, Pd2, Pd3, Pd4, Pd5, Pd6 and Pd7, a coarser mesh of k-points may change the gradient by up to a quarter, or by 0.04 × 10²¹ V/m² where it is small.", "The remaining notes are on the crystal's structure and ground state.", "The ground state leaves out spin–orbit coupling, which is strong on Rh, and can change or remove the moments, and with them the order and any gap."]}, "run_times": {"this_property": ["Our DFT code, r²SCAN single point with electric field gradients, 2 runs (16 atoms, spin-polarised): 2.0 min (384 k-points) and 4.2 min (768 k-points) on 16 vCPUs (Intel Xeon).", "Our DFT code, r²SCAN single point (16 atoms, 1,008 k-points, spin-polarised): 3.2 min on 16 vCPUs (AMD EPYC).", "Together these used 2.5 vCPU-hours."]}}